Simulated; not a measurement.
{"formula": "K4CaCl6", "space_group": "R-3c", "property": "relaxed structure and formation energy", "method": {"name": "r²SCAN+rVV10", "program": "dft"}, "notes": ["A learned potential took the relaxation's first steps, and DFT finished it. No distortion of lower symmetry was looked for, except any that an order of spins or orbitals brings, so the crystal may be unstable against one.", "The hull is built from a list of measured and predicted phases of these elements, in the same method. Most of those were relaxed by a learned potential and then loosely by DFT, which in a few left the potential's cell as it was.", "A label such as K1 counts that element's sites, in the structure's order.", "The formation energy is relative to bcc K, fcc Ca and Cl₂ molecules.", "Our list of phases has no other structure of this formula, so none was compared.", "The gap of a halide in r²SCAN+rVV10 is typically 25 to 35% too narrow, by our tests."], "structure": {"cell": {"a": 12.108, "c": 14.942}, "sites": [["K", "6a", 0, 0, 0.25], ["K", "18e", 0.375, 0, 0.25], ["Ca", "6b", 0, 0, 0], ["Cl", "36f", 0.0312, 0.1951, 0.3947]], "relaxed_in": "r²SCAN+rVV10", "before_relaxation": {"source": "a calculated one from the Alexandria database", "space_group": "R-3c", "cell": {"a": 12.444, "c": 15.257}, "sites": [["K", "6a", 0, 0, 0.25], ["K", "18e", 0.3702, 0, 0.25], ["Ca", "6b", 0, 0, 0], ["Cl", "36f", 0.031, 0.1923, 0.3957]]}}, "values": {"formation_energy_eV_per_atom": -2.438, "energy_above_hull_meV_per_atom": 7, "cohesive_energy_eV_per_atom": 3.69, "band_gap_eV": 5.83, "gap_is_direct": false, "least_direct_gap_eV": 5.85, "density_g_per_cm3": 2.15, "volume_Å3_per_atom": 28.75, "magnetic_order": "none", "dimensions_of_bonding": 3, "is_polar": false, "nearest_neighbours_Å": {"Ca–Cl": 2.7, "K–Cl": 3.08}, "neighbours": {"K1": "6 Cl at 3.08 Å [distorted KCl₆ trigonal prism]", "K2": "8 Cl (2 at 3.22, 4 at 3.25 and 2 at 3.40 Å)", "Ca": "6 Cl at 2.70 Å [CaCl₆ octahedron]", "Cl": "1 Ca at 2.70 Å and 5 K at 3.08 to 3.40 Å"}, "shortest_distances_of_other_pairs_Å": {"K–Ca": 3.74}, "lowest_mixture_of_other_formulas": [{"formula": "KCl", "space_group": "Fm-3m", "share_of_atoms": 0.545, "formation_energy_eV_per_atom": -2.288, "structure_is_from": "the Materials Project"}, {"formula": "KCaCl3", "space_group": "Cmcm", "share_of_atoms": 0.455, "formation_energy_eV_per_atom": -2.634, "structure_is_by_analogy": true}], "energy_above_that_mixture_meV_per_atom": 7}, "notes_on_the_results": {"notes": ["The relaxed crystal is itself among the listed phases, one from Alexandria.", "No moments survive from a start with parallel spins.", "The band gap is indirect, from a point near k = (0.05, 0.49, 0.34) to Γ. The least direct gap lies at Γ. Here k is in the reciprocal axes of the conventional cell."], "on_the_method": {"known_error": "On compounds with a large volume per atom in our tests, it missed measured formation enthalpies by 0.06 eV per atom and volumes by 1.7% on average. Its competing phases and elements may have used any of our builds. Put on one zero, their energies agreed within 0.13 meV per atom in nine of ten, but about one magnetic run in fifty ended in another state."}}, "run_times": {"relaxation_and_ground_state": ["The learned potential PET-MAD, first guess at the structure, which DFT may not use (22 atoms): 14 s on 4 vCPUs (AMD EPYC).", "r²SCAN+rVV10 single point, 2 runs (22 atoms): 15 s (3×3×3 k-mesh, spin-polarised) and 17 s (54 k-points) on 4 vCPUs (AMD EPYC).", "r²SCAN+rVV10 relaxation (22 atoms, 3×3×3 k-mesh, 5 steps): 31 s on 4 vCPUs (Intel Xeon Platinum 8488C).", "r²SCAN+rVV10 single point with band energies, 3 runs (22 atoms, 3×3×3 k-mesh): from 14 s (bands at 19 k-points) to 35 s (bands at 28 k-points) on 4 vCPUs, summing to 83 s.", "Together these used 11 vCPU-minutes."]}}